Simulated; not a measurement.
{"material": "PtS₂ on ZrSeS", "family": "stacked monolayers of transition-metal dichalcogenides", "design": {"first": "ZrSeS", "second": "PtS2"}, "what": "The band offsets of one monolayer on another. The barrier for an electron is the second sheet's conduction edge less the first's, and for a hole the first's valence edge less the second's. Where a sheet's two faces are of different elements, the one named last faces the other sheet. A polar sheet's free structure may be given either way up. No sheet's stability was tested. Structures are Cartesian, in Å.", "method": "Each free sheet is relaxed in r²SCAN+rVV10 within its structure type, after a rough relaxation in PBEsol. Its band edges against the vacuum are HSE06's, with r²SCAN's shift by spin–orbit coupling. A slightly strained common cell, relaxed in r²SCAN+rVV10, adds the dipole that joining makes. It stands for a twisted or incommensurate stack, on which the spacing and binding depend. The sheets' mixing of states and screening of each other are left out, as are excitons, and an alloy is one ordered cell. All is in VASP, without spin polarisation.", "check_against_measurements": {"summary": "Five measured barriers for electrons, all between dichalcogenides of Mo, W or Pt, were missed by 0.07 eV on average, and the difference between two that share a sheet by 0.13 eV, against 0.29 for predicting no change. Three are differences of excitons' energies that neglect their binding, so are probably too small (Baranowski 2017, Catanzaro 2023, Zhao 2024), one is converted from a valence offset (Li 2021, with Goryca 2019's gaps), and the only one from tunnelling spectra was missed by 0.26 eV (Zhang 2025). No polar sheet, no sheet of Zr, Hf or Pd, and no gap or binding energy was checked.", "properties": {"barrier for electrons": {"bar": "missed, with only five measured junctions and four independent changes, where it asks for six of each (their error in a change was 0.13 eV, against 0.29 for predicting none)", "least_change_taken_as_resolved": "0.3 eV"}}, "failed": {"barrier for holes": "an error in a change of 1.12 eV, against a bar of 0.35 and 1.07 for predicting no change, mostly through three doubtful measurements among nine"}}, "first": {"name": "ZrSeS", "formula": "ZrSeS", "structure_type": "octahedra, like CdI₂", "edges_against_the_facing_vacuum_eV": {"r2SCAN": {"valence": -6.17, "conduction": -5.092}, "HSE06": {"valence": -6.421, "conduction": -4.932}, "HSE06_with_spin_orbit_shift": {"valence": -6.305, "conduction": -4.929}}, "edges_in_this_cell's_zone": ["Γ", "M"], "gap_eV": 1.376, "least_direct_gap_eV": 1.981, "vacuum_rise_from_far_to_facing_side_eV": -0.084, "before_relaxing": {"symbols": ["S", "Zr", "Se"], "cell": [[3.6751, 0.0, 0.0], [-1.83755, 3.18273, 0.0], [0.0, 0.0, 17.151943]], "positions": [[-0.0, 2.12182, 7.0], [0.0, 0.0, 8.450097], [1.83755, 1.06091, 10.151943]]}, "relaxed": {"symbols": ["S", "Zr", "Se"], "cell": [[3.73564, 0.0, 0.0], [-1.86782, 3.235159, 0.0], [0.0, 0.0, 17.006284]], "positions": [[-0.0, 2.156773, 7.0], [-0.0, 0.0, 8.38677], [1.86782, 1.078386, 10.006284]]}}, "second": {"name": "PtS2", "formula": "PtS2", "structure_type": "octahedra, like CdI₂", "edges_against_the_facing_vacuum_eV": {"r2SCAN": {"valence": -6.638, "conduction": -4.574}, "HSE06": {"valence": -7.033, "conduction": -4.344}, "HSE06_with_spin_orbit_shift": {"valence": -6.944, "conduction": -4.323}}, "edges_in_this_cell's_zone": ["0.49 Å⁻¹ from Γ", "0.46 Å⁻¹ from Γ"], "gap_eV": 2.621, "least_direct_gap_eV": 2.742, "vacuum_rise_from_far_to_facing_side_eV": -0.0, "before_relaxing": {"symbols": ["S", "Pt", "S"], "cell": [[3.4463, 0.0, 0.0], [-1.72315, 2.984583, 0.0], [0.0, 0.0, 16.719636]], "positions": [[-0.0, 1.989722, 7.0], [0.0, 0.0, 8.359818], [1.72315, 0.994861, 9.719636]]}, "relaxed": {"symbols": ["S", "Pt", "S"], "cell": [[3.526141, 0.0, 0.0], [-1.76307, 3.053728, 0.0], [0.0, 0.0, 16.491463]], "positions": [[-0.0, 2.035818, 7.0], [-0.0, 0.0, 8.245732], [1.76307, 1.017909, 9.491463]]}}, "alignment": "type I, with both carriers lowest in ZrSeS", "barriers_from_first_into_second_eV": {"electron": 0.59, "hole": 0.654}, "stack": {"principal_strains": [[-0.0087, -0.0087], [0.009, 0.009]], "spacing_A": 3.31, "rigid_binding_meV_per_A2": 14.23, "rise_of_second_sheet_by_the_dipole_eV": -0.016, "before_relaxing": {"symbols": ["S", "Zr", "Se", "S", "Zr", "Se", "S", "Zr", "Se", "S", "Zr", "Se", "S", "Zr", "Se", "S", "Zr", "Se", "S", "Zr", "Se", "S", "Zr", "Se", "S", "Zr", "Se", "S", "Zr", "Se", "S", "Zr", "Se", "S", "Zr", "Se", "S", "Pt", "S", "S", "Pt", "S", "S", "Pt", "S", "S", "Pt", "S", "S", "Pt", "S", "S", "Pt", "S", "S", "Pt", "S", "S", "Pt", "S", "S", "Pt", "S", "S", "Pt", "S", "S", "Pt", "S", "S", "Pt", "S", "S", "Pt", "S"], "cell": [[12.827661, 0.0, 0.0], [-6.41383, 11.109081, 0.0], [0.0, 0.0, 22.899747]], "positions": [[-1.068971, 9.257567, 10.006284], [-3.206914, 9.257567, 8.619514], [-2.137943, 7.406054, 7.0], [-1.068971, 5.55454, 10.006284], [-3.206915, 5.55454, 8.619514], [-2.137944, 3.703027, 7.0], [2.137945, 7.406054, 10.006284], [1e-06, 7.406054, 8.619514], [1.068972, 5.55454, 7.0], [5.34486, 9.257567, 10.006284], [3.206916, 9.257567, 8.619514], [4.275887, 7.406054, 7.0], [2.137944, 3.703027, 10.006284], [0.0, 3.703027, 8.619514], [1.068972, 1.851513, 7.0], [5.34486, 5.55454, 10.006284], [3.206916, 5.55454, 8.619514], [4.275887, 3.703027, 7.0], [-4.275886, 7.406054, 10.006284], [6.413831, 7.406054, 8.619514], [7.482803, 5.55454, 7.0], [2.137944, 0.0, 10.006284], [0.0, 0.0, 8.619514], [-5.344858, 9.257567, 7.0], [5.344859, 1.851513, 10.006284], [3.206916, 1.851513, 8.619514], [4.275887, 0.0, 7.0], [8.551775, 3.703027, 10.006284], [6.413831, 3.703027, 8.619514], [7.482802, 1.851513, 7.0], [8.551775, 0.0, 10.006284], [6.413831, 0.0, 8.619514], [1.068972, 9.257567, 7.0], [-1.068971, 1.851513, 10.006284], [9.620746, 1.851513, 8.619514], [10.689717, 0.0, 7.0], [7.217203, 5.866965, 15.899747], [7.710575, 7.860902, 14.654015], [5.737089, 7.291206, 13.408284], [8.203946, 2.448786, 15.899747], [8.697317, 4.442723, 14.654015], [6.723832, 3.873027, 13.408284], [2.776859, 10.139689, 15.899747], [9.68406, 1.024545, 14.654015], [7.710575, 0.454848, 13.408284], [3.763602, 6.72151, 15.899747], [4.256974, 8.715447, 14.654015], [2.283488, 8.145751, 13.408284], [4.750345, 3.303331, 15.899747], [5.243716, 5.297268, 14.654015], [3.270231, 4.727572, 13.408284], [-0.676742, 10.994233, 15.899747], [6.230459, 1.879089, 14.654015], [4.256974, 1.309393, 13.408284], [0.310001, 7.576054, 15.899747], [0.803372, 9.569992, 14.654015], [-1.170113, 9.000295, 13.408284], [1.296744, 4.157876, 15.899747], [1.790115, 6.151813, 14.654015], [-0.18337, 5.582116, 13.408284], [2.283487, 0.739697, 15.899747], [2.776858, 2.733634, 14.654015], [0.803373, 2.163938, 13.408284], [-3.1436, 8.430599, 15.899747], [-2.650229, 10.424536, 14.654015], [-4.623714, 9.85484, 13.408284], [-2.156857, 5.01242, 15.899747], [-1.663486, 7.006357, 14.654015], [9.19069, 6.436661, 13.408284], [11.657547, 1.594242, 15.899747], [-0.676743, 3.588179, 14.654015], [10.177433, 3.018482, 13.408284], [6.23046, 9.285144, 15.899747], [0.31, 0.17, 14.654015], [4.750346, 10.709385, 13.408284]]}, "relaxed": {"symbols": ["S", "Zr", "Se", "S", "Zr", "Se", "S", "Zr", "Se", "S", "Zr", "Se", "S", "Zr", "Se", "S", "Zr", "Se", "S", "Zr", "Se", "S", "Zr", "Se", "S", "Zr", "Se", "S", "Zr", "Se", "S", "Zr", "Se", "S", "Zr", "Se", "S", "Pt", "S", "S", "Pt", "S", "S", "Pt", "S", "S", "Pt", "S", "S", "Pt", "S", "S", "Pt", "S", "S", "Pt", "S", "S", "Pt", "S", "S", "Pt", "S", "S", "Pt", "S", "S", "Pt", "S", "S", "Pt", "S", "S", "Pt", "S"], "cell": [[12.827661, 0.0, 0.0], [-6.41383, 11.109081, 0.0], [0.0, 0.0, 22.801929]], "positions": [[-1.067732, 9.260049, 10.023018], [-3.206946, 9.257237, 8.631895], [-2.138468, 7.405987, 7.000068], [-1.07373, 5.554511, 10.029981], [9.620828, 5.553535, 8.629971], [10.689524, 3.702288, 7.000053], [2.136434, 7.401362, 10.027655], [0.000363, 7.406022, 8.63097], [1.068599, 5.553745, 7.000029], [5.345701, 9.257123, 10.036985], [3.207539, 9.258058, 8.632069], [4.276519, 7.405977, 7.000146], [2.13567, 3.70134, 10.036596], [5.6e-05, 3.702922, 8.632978], [1.068638, 1.851667, 7.000012], [5.343809, 5.553317, 10.037244], [3.207379, 5.555109, 8.630378], [4.275727, 3.703181, 7.000177], [-4.277775, 7.410268, 10.032905], [6.414489, 7.406055, 8.633379], [7.482717, 5.554478, 7.00021], [2.138441, 0.003757, 10.035529], [0.000231, 0.000138, 8.630905], [-5.344917, 9.258224, 7.000052], [5.348938, 1.852066, 10.033657], [3.206263, 1.851984, 8.632931], [4.275557, 0.000984, 7.000038], [8.552899, 3.703955, 10.037057], [6.413463, 3.70308, 8.633538], [7.483314, 1.851623, 7.000116], [8.556064, -0.002467, 10.03099], [6.413206, 0.000345, 8.629007], [1.069703, 9.25751, 7.000035], [-1.068961, 1.85054, 10.039589], [9.620623, 1.851173, 8.633204], [10.690607, 9e-06, 7.0], [7.217819, 5.866782, 15.800607], [7.710689, 7.861228, 14.570815], [5.737674, 7.29076, 13.340987], [8.203336, 2.448485, 15.800478], [8.69718, 4.442197, 14.570991], [6.72243, 3.873042, 13.340292], [2.777338, 10.13986, 15.799742], [9.684003, 1.024587, 14.569828], [7.706233, 0.458351, 13.347023], [3.76522, 6.722177, 15.799664], [4.258591, 8.716143, 14.570366], [2.285218, 8.150521, 13.349491], [4.749086, 3.304684, 15.801142], [5.244003, 5.296955, 14.570102], [3.27314, 4.729373, 13.341279], [-0.678054, 10.995261, 15.800869], [6.229878, 1.880712, 14.570612], [4.253562, 1.307495, 13.344456], [0.310665, 7.57598, 15.801929], [0.802571, 9.570668, 14.573332], [-1.171727, 8.998141, 13.354699], [1.296941, 4.157792, 15.80016], [1.790269, 6.151601, 14.572189], [-0.177781, 5.581624, 13.347608], [2.282807, 0.739608, 15.800122], [2.776477, 2.733311, 14.569706], [0.804504, 2.162758, 13.337905], [-3.143969, 8.42992, 15.800699], [-2.651203, 10.424892, 14.571225], [-4.625541, 9.850553, 13.341886], [-2.157339, 5.011262, 15.800467], [-1.663326, 7.004674, 14.572872], [-3.635413, 6.432384, 13.345366], [11.657787, 1.594283, 15.799157], [-0.676844, 3.586884, 14.569473], [10.17826, 3.019599, 13.338589], [6.23156, 9.284457, 15.800738], [0.309101, 0.1702, 14.568396], [4.748037, 10.712392, 13.340325]]}}, "run_times": ["r²SCAN+rVV10 relaxation of a free sheet in VASP, on 9×9 k-points, 2 runs (3 atoms): 196 to 398 s each on 16 vCPUs (AMD EPYC, Intel Xeon).", "r²SCAN and HSE06 bands of a free sheet in VASP, on 12×12 k-points (3 atoms): 125 s on 16 vCPUs (Intel Xeon).", "r²SCAN bands of a free sheet with spin–orbit coupling in VASP, on 24×24 k-points (3 atoms): 272 s on 16 vCPUs (AMD EPYC).", "r²SCAN and HSE06 bands of a free sheet in VASP, on 18×18 k-points (3 atoms): 285 s on 16 vCPUs (AMD EPYC).", "r²SCAN bands of a free sheet with spin–orbit coupling in VASP, on 36×36 k-points (3 atoms): 313 s on 16 vCPUs (AMD EPYC).", "r²SCAN+rVV10 search for the stack's spacing in VASP, on 2×2 k-points (75 atoms): 2,837 s on 60 vCPUs (Intel Xeon).", "r²SCAN+rVV10 relaxation of the stack in VASP, on 2×2 k-points (75 atoms): 3,029 s on 60 vCPUs (Intel Xeon).", "r²SCAN+rVV10 energy and dipole of the stack in VASP, on 2×2 k-points (75 atoms): 711 s on 60 vCPUs (Intel Xeon).", "r²SCAN+rVV10 energy and dipole of the stack's lower sheet in VASP, on 2×2 k-points (36 atoms): 641 s on 60 vCPUs (Intel Xeon).", "r²SCAN+rVV10 energy and dipole of the stack's upper sheet in VASP, on 2×2 k-points (39 atoms): 246 s on 60 vCPUs (Intel Xeon)."]}